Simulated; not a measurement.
{"formula": "Zr3Ir2Sn3", "space_group": "P-62m", "property": "optical response and colour of a metal", "method": {"name": "r²SCAN", "program": "dft", "known_error": "In our tests on 21 metals, its reflectance near 633 nm missed the measured one by 4 percentage points in the median, but by 19 to 28 in copper, TiN and AuAl₂, and in an earlier test by 38 in VN."}, "notes": ["The spectrum is that of independent particles, without local fields or spin–orbit coupling. The free electrons' damping isn't calculated, but taken as 0.1 eV. The transitions between bands are smeared by 0.1 eV, and their lifetimes, which would smooth peaks and dips, are left out.", "A reflectance is a flat surface's at normal incidence, and the colour is that of its mirror reflection in daylight. They and ε are means over polarisations. The film is free-standing and has that mean ε, and the sunlight is AM1.5G. The sphere is far smaller than the wavelength, and a value for a range is a mean over photon energy. The dip is the lowest clear local minimum from 390 to 750 nm, and its place is only rough.", "The lowest plasmon is taken as the first energy at which ε₁ rises through zero with an ε₂ under 2, or under 5 if that zero is sharp. The strongest peak of energy loss can lie far higher. Over 8 eV ε₁ often grazes zero, so the plasmon can be many eV wide, and another zero could have counted. Its energy hasn't been tested against measurement."], "structure": {"cell": {"a": 7.592, "c": 3.243}, "sites": [["Zr", "3f", 0.3924, 0, 0], ["Ir", "2d", "1/3", "2/3", 0.5], ["Sn", "3g", 0.7468, 0, 0.5]], "relaxed_in": "r²SCAN", "starting_structure": "a calculated one from the Alexandria database"}, "values": {"unscreened_plasma_energy_of_free_electrons_eV": 3.59, "least_unscreened_plasma_energy_over_polarisations_eV": 3.52, "polarisation_of_plasmon_and_onset": "none, as they are those of the mean ε", "lowest_plasmon_eV": 15.55, "interband_onset_eV": null, "reflectance_percent": {"450 nm": 52, "550 nm": 53, "633 nm": 53, "650 nm": 55}, "permittivity_at_633_nm": {"ε1": 0.82, "ε2": 21}, "dip_in_reflectance": {"wavelength_nm": 430, "reflectance_percent": 51}, "interband_ε2": {"0.5 eV": 57, "0.75 eV": 41, "1 eV": 54, "1.25 eV": 37, "1.5 eV": 33, "2 eV": 21, "3 eV": 18, "5 eV": 11}, "colour_CIELAB": {"L*": 78, "a*": 0, "b*": 0, "C*": 0}, "sunlight_absorbed_by_an_opaque_piece_percent": 41, "daylight_through_a_10_nm_film_percent": 20, "width_of_hyperbolic_range_eV": 0.0, "absorption_of_a_small_sphere_in_water_um2_per_um3": {"400 to 700 nm": 12, "700 to 1350 nm": 4.1}, "mean_interband_ε2_from_800_to_2500_nm": 43}, "ground_state": {"method": "r²SCAN", "program": "dft", "energy_above_hull_meV_per_atom": 94, "magnetic_order": "none"}, "notes_on_the_results": {"notes": ["The free electrons' plasma energy is 3.59 eV (3.5 across c and 3.7 along c). The mean ε₁ first rises through zero at 0.63 eV, but with an ε₂ of 46 that is too damped to count as a plasmon. The lowest zero that is sharp, or has little loss, is the plasmon at 15.55 eV.", "Up to 8 eV, the mean ε₂ of the transitions between bands has a local peak of 54 at 1.0 eV. It is already over 1 at 0.3 eV, the lowest energy that is looked at, so no onset is given. A clear window, in which it stays under 1 just above the plasmon, is looked for only where the plasmon lies under 5 eV.", "At 633 nm, by axis, ε is 2.8 + 18i across c and −3.2 + 28i along c. Depending on the polarisation, it reflects 49% across c and 61% along c, a contrast of 12 points.", "The absorption of a small sphere of it in water has no strong, clear peak between 0.5 and 5 eV, but rises to 49 μm² per μm³ by 5 eV. The sphere's plasmon needs ε₁ near −3.5 and a small ε₂.", "From 2.52 eV to 3.58 eV, ε₁ is negative for one polarisation and positive for another, and that is the widest of several such stretches. But to count as hyperbolic it has to be larger in size than ε₂ in both, and no such range is 0.05 eV wide. Within that stretch it comes nearest at 2.84 eV, where ε is 3.7 + 17i across c and −3.5 + 21i along c."]}, "run_times": {"this_property": ["r²SCAN single point with independent-particle optics (8 atoms, 468 k-points, 129 bands, k·p interpolation between the k-points): 2.5 min on 4 vCPUs (Intel Xeon)."]}}